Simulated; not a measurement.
{"formula": "Na4ScIn3S8", "space_group": "R-3m", "property": "Bader charges", "method": {"name": "r²SCAN, with Bader's analysis of the density", "program": "our DFT code", "known_error": "In our tests on over 100 crystals, our DFT code's and VASP's mean charges of an element differed by 0.01 e in the median, and by about 0.3 e at most, in perchlorates, where our DFT code's match a calculation with all the electrons."}, "notes": ["Sites are numbered by element in the order of the structure's list, and are given only where an element's atoms differ by 0.05 e or more.", "A Bader charge is not an oxidation state: in a salt it's usually smaller, and in an alloy it also counts how the atoms share the space.", "Our own script averages the atoms' charges, and gives any maximum of the density on a bond between two like atoms of a non-metal or metalloid to those atoms.", "The remaining notes are on the crystal's structure and ground state.", "The gap in r²SCAN is typically 20 to 30% too narrow, by our tests."], "values": {"mean_charges_e": {"Na": 0.86, "Sc": 1.92, "In": 1.47, "S": -1.22}, "charges_of_unlike_sites_e": {"S1": -1.14, "S2": -1.25}, "mean_basin_volumes_Å3": {"Na": 9.2, "Sc": 10.2, "In": 14.9, "S": 30.1}}, "structure": {"cell": {"a": 7.618, "c": 19.878}, "sites": [["Na", "3a", 0, 0, 0], ["Na", "9e", 0.5, 0, 0], ["Sc", "3b", 0, 0, 0.5], ["In", "9d", 0.5, 0, 0.5], ["S", "6c", 0, 0, 0.2392], ["S", "18h", 0.1648, 0.8352, 0.5735]], "relaxed_in": "r²SCAN", "starting_structure": "a calculated one from the Alexandria database"}, "ground_state": {"method": "r²SCAN", "program": "our DFT code", "energy_above_hull_meV_per_atom": 14, "magnetic_order": "none"}, "run_times": {"this_property": ["Our DFT code, r²SCAN single point with Bader charges (16 atoms, 5×5×5 k-mesh): 27 s on 4 vCPUs (Intel Xeon)."]}}